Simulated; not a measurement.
{"formula": "HoMnO3", "space_group": "P6_3cm", "property": "the elastic constants, and the bulk, shear and Young's moduli", "method": {"name": "small strains, starting from the crystal as relaxed in vdW-DF-cx", "program": "VASP 6.6.1", "run_in": "vdW-DF-cx", "as_run": ["VASP strained the relaxed crystal, in vdW-DF-cx."], "in_general": "The cell is strained slightly along each independent direction, its atoms are relaxed, and the elastic constants are read from the stresses, in the ground state's own method and magnetic order. The moduli are Hill's means for a dense polycrystal at 0 K. They say how a perfect crystal gives at first, and nothing of when it yields or breaks. Our DFT code, VASP or ABINIT gives the forces and stresses, and our own scripts fit the constants to them. Outside our DFT code they also relax the atoms, and they correct VASP's stress for its cutoff.", "caveats": ["Our PAW files hold the 4f electrons of Ho in the core, as those of a trivalent ion, so its 4f moments and levels are left out unless a method treats that shell by name."]}, "notes": ["VASP strained the relaxed crystal, in vdW-DF-cx."], "values": {"bulk_modulus_in_GPa": 167, "shear_modulus_in_GPa": 73, "Young's_modulus_in_GPa": 191}, "structure": {"cell": {"a": 6.045, "c": 11.429}, "sites": [["Ho", "2a", 0, 0, 0], ["Ho", "4b", "1/3", "2/3", 0.0489], ["Mn", "6c", 0.3338, 0, 0.2782], ["O", "2a", 0, 0, 0.3008], ["O", "4b", "1/3", "2/3", 0.2585], ["O", "6c", 0.3031, 0, 0.1152], ["O", "6c", 0.3625, 0, 0.4409]], "relaxed_in": "vdW-DF-cx", "starting_structure": "a measured one from the Crystallography Open Database"}, "notes_on_the_results": {"notes": ["Elastic constants in GPa (atoms relaxed under strains of about 1%, x along a and y in the plane of a and b, averaged over magnetic domains): C₁₁ = 223, C₁₂ = 114, C₁₃ = 132, C₃₃ = 338, C₄₄ = 93.6.", "A polycrystal, by Hill's mean: bulk modulus 167 GPa, shear modulus 72.9 GPa, Young's modulus 191 GPa, Poisson's ratio 0.31."]}, "run_times": {"this_calculation": ["The learned potential PET-OMat, finite-difference Hessian to precondition DFT's relaxation, 9 runs (30 atoms): 17 to 29 s each on 4 vCPUs (AMD EPYC), summing to 3.4 min.", "VASP, vdW-DF-cx relaxation in a fixed cell for the elastic constants, 9 runs (30 atoms, 144 k-points, spin-polarised): from 34 min (3 steps) to 2.5 h (7 steps) on 32 vCPUs, summing to 11 h.", "Together these used 365 vCPU-hours."]}}